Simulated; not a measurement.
{"formula": "Sr3Zr2O7", "space_group": "I4/mmm", "property": "lattice thermal conductivity", "of": {"temperature_K": 300}, "method": {"name": "harmonic phonons by finite displacements in r²SCAN", "program": "Our DFT code for the forces and phonopy 4.13 for the interpolation, with our own scripts for the force constants and sums", "known_error": "In our tests of r²SCAN, 11 of 136 crystals with a measured structure had an imaginary mode, and in 7 crystals whose lowest mode was at 20i to 73i cm⁻¹, VASP's lay within 9 cm⁻¹ of it."}, "notes": ["Wavevectors q are in the reciprocal axes of the conventional cell.", "The remaining notes are on the crystal's structure and ground state.", "The gap in r²SCAN is typically 20 to 30% too narrow, by our tests."], "caution": "Some of these results are doubtful; see the notes after them.", "values": {"conductivity_W_per_m_K": null}, "structure": {"cell": {"a": 4.138, "c": 20.958}, "sites": [["Sr", "2a", 0, 0, 0], ["Sr", "4e", 0, 0, 0.1863], ["Zr", "4e", 0, 0, 0.3999], ["O", "2b", 0, 0, 0.5], ["O", "4e", 0, 0, 0.3007], ["O", "8g", 0, 0.5, 0.0982]], "relaxed_in": "r²SCAN", "starting_structure": "a calculated one from the Materials Project"}, "ground_state": {"method": "r²SCAN", "program": "our DFT code", "energy_above_hull_meV_per_atom": 37, "magnetic_order": "none"}, "notes_on_the_results": {"notes": ["No conductivity was calculated, since the Boltzmann equation needs every phonon to be real.", "There are imaginary modes at 10 of the 10 wavevectors that were calculated. The lowest calculated mode is 146i cm⁻¹ at q = (1/2, 1/2, 0). It has 95% of its kinetic energy on O. O moves furthest. So the crystal would distort at 0 K, unless zero-point motion prevents it. Heat can make such a structure stable, which harmonic phonons can't show.", "The remaining notes are on the crystal's structure and ground state.", "Another structure of this formula, one built by analogy in space group Ccce, lies 21 meV per atom below the crystal."]}, "run_times": {"this_property": ["Our DFT code, r²SCAN single point, 13 runs (12 atoms, 128 k-points): 10 to 27 s each on 4 vCPUs (AMD EPYC), summing to 5.0 min.", "Our DFT code, r²SCAN single point, 63 runs: from 14 s (24 atoms, 64 k-points) to 47 s (48 atoms, 32 k-points) on 16 vCPUs, summing to 29 min.", "Our DFT code, r²SCAN DFPT permittivity and Born charges with their ground state (12 atoms, 64 k-points, further k-points of its own for the field's response): 13 s on 16 vCPUs (AMD EPYC).", "phonopy, phonon spectrum and thermal properties from given force constants (12 atoms): 4 s on 4 vCPUs (AMD EPYC).", "phonopy, phonon density of states from given force constants (12 atoms): 2 s on 4 vCPUs (AMD EPYC).", "Together these used 8.0 vCPU-hours."]}}